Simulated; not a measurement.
{"formula": "La6TeSe3S2", "space_group": "C2/m", "property": "orbital make-up of the electronic states", "method": {"name": "r²SCAN+rVV10, with Löwdin's projections of the states", "program": "our DFT code", "known_error": "In our tests on 61 crystals, our DFT code and VASP agreed within 0.05 eV on a centre and 1 point on a share nine times in ten, but another choice of orbitals often changes a share by 10 to 60% of itself, and typically moves a centre by 0.1 eV, or by 0.3 for an early metal's d and 0.7 for a metal's p."}, "notes": ["Our DFT code projects the states on free atoms' orbitals, made orthogonal by Löwdin's method, and our own script averages over energy, so counts and shares are approximate.", "A shell's centre is the mean energy of the middle 80% of its filled states, over all its element's atoms, and its marks are the means around their 10% and 90% points. Its count includes its share of the bonds, so a formally empty shell has one too.", "Energies are from the Fermi level, and states are counted down to −12 eV, or −17 for La 5d, Te 5s, Te 5p, Se 4p and S 3p. A shell may have gaps between its marks, so its centre is a mean and needn't be a level. Weight in a distant band can pull a mark far out, and the centre too.", "Densities of states are of both spins, and are converged to about 5%, except beside narrow peaks and in dips. Those at the Fermi level are averaged over about 0.1 eV, so beside a steep edge they take in its tail.", "The rest of the states lies in shells that aren't named, such as most elements' outer s, or in no orbital, as between the atoms. Most metals' empty p shells aren't projected on, so their neighbours' counts and shares take in part of that weight.", "The d shell of La is wide enough to take in part of the neighbours' states, so its weight in the filled states and at the Fermi level can be too high.", "The f shell of La is empty in the free atom, so its count is mixed in from other states, and its weight in the filled states and at the Fermi level depends much on the projection.", "These states are calculated without spin–orbit coupling, which would split Se 4p and Te 5p."], "values": {"filled_shells": {"La 5d": {"electrons_per_atom": 2.1, "centre_eV": null, "lower_mark_eV": null, "upper_mark_eV": -0.3}, "La 4f": {"electrons_per_atom": 0.2, "centre_eV": -2.25, "lower_mark_eV": -4.7, "upper_mark_eV": -0.1}, "Te 5s": {"electrons_per_atom": 1.5, "centre_eV": -12.23, "lower_mark_eV": -12.3, "upper_mark_eV": -12.2}, "Te 5p": {"electrons_per_atom": 4.3, "centre_eV": -4.0, "lower_mark_eV": -5.2, "upper_mark_eV": -3.3}, "Se 4p": {"electrons_per_atom": 4.5, "centre_eV": -4.36, "lower_mark_eV": -5.3, "upper_mark_eV": -3.6}, "S 3p": {"electrons_per_atom": 4.5, "centre_eV": -4.71, "lower_mark_eV": -5.4, "upper_mark_eV": -4.0}}, "states_at_the_fermi_level_per_eV_per_atom": 0.58, "mean_states_per_eV_per_atom_in_ranges_from_the_fermi_level": {"−1.5 to 0 eV": 0.32, "−0.3 to 0 eV": 0.52, "0 to 0.3 eV": 0.62, "0 to 1.5 eV": 1.29}, "shares_at_the_fermi_level_percent": {"La 5d": 71, "La 4f": 18, "Se 4p": 3, "S 3p": 2, "Te 5p": 1, "the rest": 6}, "states_at_the_fermi_level_per_eV_per_atom_of_its_element": {"La 5d": 0.82, "La 4f": 0.2, "Te 5s": 0.002, "Te 5p": 0.068, "Se 4p": 0.067, "S 3p": 0.061}}, "structure": {"cell": {"a": 18.721, "b": 4.283, "c": 8.633, "beta": 103.1}, "sites": [["La", "4i", 0.17, 0, 0.5748], ["La", "4i", 0.1732, 0, 0.1009], ["La", "4i", 0.4926, 0, 0.7317], ["Te", "2a", 0, 0, 0], ["Se", "2c", 0, 0, 0.5], ["Se", "4i", 0.3379, 0, 0.1673], ["S", "4i", 0.3308, 0, 0.6635]], "relaxed_in": "r²SCAN+rVV10", "starting_structure": "a calculated one from the Alexandria database"}, "ground_state": {"method": "r²SCAN+rVV10", "program": "our DFT code", "energy_above_hull_meV_per_atom": 32, "magnetic_order": "none"}, "notes_on_the_results": {"notes": ["Part of La 5d lies far down, among the s bands, which pull its lower mark down to −9.1 eV, and can pull its centre too, which comes out at −3.26 eV, so neither is given as a value.", "Within 1.5 eV of the Fermi level the density of states, per eV and atom and averaged over about 0.1 eV, is highest (5.30) at the upper end of that range. Within 1.5 eV of the Fermi level it is lowest (0.11) at the lower end of that range."]}, "run_times": {"this_property": ["Our DFT code, r²SCAN+rVV10 single point with density of states (12 atoms, 405 k-points, 2,048-point k-mesh for the density of states): 2.1 min on 16 vCPUs (AMD EPYC)."]}}